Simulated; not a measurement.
{"formula": "TlGeBr3", "space_group": "Pnma", "property": "electric field gradients and quadrupole couplings", "method": {"name": "r²SCAN+rVV10", "program": "dft", "known_error": "In our tests on 74 crystals, 83 quadrupole couplings of various elements lay typically 10% from the measured ones, and within 25% four times in five, though small ones can be far off."}, "notes": ["The gradients are for atoms at rest. Vzz is the tensor's principal value of largest size. A coupling is the size of eQVzz/h, for the isotope's tabulated quadrupole moment Q (Stone, IAEA, INDC(NDS)-0833, 2021). A site's number counts its element's sites in the structure's order.", "Spin–orbit coupling is left out, which can move the gradients at and beside Tl. In our tests it moved some heavy elements' by next to nothing, and Bi's in Bi₂Se₃ by over half.", "We haven't compared a gradient at Tl with measurement, so the known error doesn't cover it.", "The remaining notes are on the crystal's structure and ground state.", "Without spin–orbit coupling, the gap in r²SCAN+rVV10 of a halide of Tl or Pb is typically about 10% too narrow."], "caution": "Some of these results are doubtful; see the notes after them.", "values": {"sites": {"Tl": {"Vzz_1e21_V_per_m2": -3.51, "asymmetry": 0.94}, "Ge": {"Vzz_1e21_V_per_m2": -4.61, "asymmetry": 0.22, "isotope": "73Ge", "quadrupole_coupling_size_MHz": 21.9, "highest_NQR_line_MHz": 3.63}, "Br1": {"Vzz_1e21_V_per_m2": 20.9, "asymmetry": 0.47, "Vzz_axis": "towards a neighbouring Ge", "isotope": "79Br", "quadrupole_coupling_size_MHz": 156, "highest_NQR_line_MHz": 80.7}, "Br2": {"Vzz_1e21_V_per_m2": -15.3, "asymmetry": 0.21, "Vzz_axis": "at 81° to its shortest bond (to Ge)", "isotope": "79Br", "quadrupole_coupling_size_MHz": 114, "highest_NQR_line_MHz": 57.5}, "Br3": {"Vzz_1e21_V_per_m2": -7.99, "asymmetry": 0.23, "Vzz_axis": "at 88° to its shortest bond (to Ge)", "isotope": "79Br", "quadrupole_coupling_size_MHz": 59.7, "highest_NQR_line_MHz": 30.1}}}, "structure": {"cell": {"a": 9.195, "b": 4.144, "c": 15.565}, "sites": [["Tl", "4c", 0.0875, 0.25, 0.1671], ["Ge", "4c", 0.3426, 0.25, 0.9351], ["Br", "4c", 0.2011, 0.25, 0.7938], ["Br", "4c", 0.3333, 0.25, 0.5018], ["Br", "4c", 0.4739, 0.25, 0.1239]], "relaxed_in": "r²SCAN+rVV10", "starting_structure": "a calculated one from the Materials Project"}, "ground_state": {"method": "r²SCAN+rVV10", "program": "dft", "energy_above_hull_meV_per_atom": 0, "magnetic_order": "none"}, "notes_on_the_results": {"notes": ["By Löwdin's projections, Br1's p orbital along the axis of Vzz holds 1.61 electrons, and the two across it 1.83 each on average; Br2's p orbital along the axis of Vzz holds 1.87 electrons, and the two across it 1.71 each on average; Br3's p orbital along the axis of Vzz holds 1.82 electrons, and the two across it 1.74 each on average. These counts move charge from anions to cations, so they compare only between sites with like neighbours, and to about 0.03 electron. In our tests such counts followed large changes of a gradient, but not always those of about 10%.", "Where the asymmetry is near 1, Vzz's sign and axis say little."]}, "run_times": {"this_property": ["r²SCAN+rVV10 single point with electric field gradients (20 atoms, 72 k-points): 13 s on 16 vCPUs (Intel Xeon).", "r²SCAN+rVV10 single point (20 atoms, 72 k-points): 22 s on 16 vCPUs (Intel Xeon).", "Together these used 9.3 vCPU-minutes."]}}